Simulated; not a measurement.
{"formula": "Nd7NiBr12", "space_group": "R-3", "property": "relaxed structure and formation energy", "method": {"name": "r²SCAN+rVV10", "program": "our DFT code"}, "notes": ["A learned potential took the relaxation's first steps, and DFT finished it. No distortion of lower symmetry was looked for, except any that an order of spins or orbitals brings, so the crystal may be unstable against one.", "The hull is built from a list of measured and predicted phases of these elements, in the same method. Most of those were relaxed by a learned potential and then loosely by DFT, which in a few left the potential's cell as it was.", "A label such as Nd1 counts that element's sites, in the structure's order.", "Our list of phases has no other structure of this formula, so none was compared.", "Nd is calculated as trivalent, with its 4f electrons held in the core, so their moment and levels are left out. Its PAW file is pslibrary's, regenerated with an added f projector that was set by agreement with VASP.", "Its gap is called direct or indirect in the zone of the magnetic cell, which is twice as large as the crystal's primitive cell and folds its bands.", "r²SCAN+rVV10 can choose the wrong magnetic order, or give one to a crystal that really has none."], "caution": "Some of these results are doubtful; see the notes after them.", "structure": {"cell": {"a": 14.962, "c": 10.13}, "sites": [["Nd", "3a", 0, 0, 0], ["Nd", "18f", 0.0451, 0.1655, 0.3444], ["Ni", "3b", 0, 0, 0.5], ["Br", "18f", 0.0226, 0.5888, 0.1634], ["Br", "18f", 0.0511, 0.1867, 0.8444]], "relaxed_in": "r²SCAN+rVV10", "before_relaxation": {"source": "a calculated one from the Alexandria database", "space_group": "R-3", "cell": {"a": 15.304, "c": 10.37}, "sites": [["Nd", "3a", 0, 0, 0], ["Nd", "18f", 0.042, 0.1635, 0.348], ["Ni", "3b", 0, 0, 0.5], ["Br", "18f", 0.025, 0.5853, 0.1598], ["Br", "18f", 0.0473, 0.1789, 0.841]]}}, "values": {"formation_energy_eV_per_atom": -1.818, "energy_above_hull_meV_per_atom": 8, "band_gap_eV": 0.27, "gap_is_direct": false, "least_direct_gap_eV": 0.32, "density_g_per_cm3": 5.14, "volume_Å3_per_atom": 32.73, "magnetic_order_without_4f_moments": "antiferromagnetic", "kind_of_order_is_decided_in_this_method": false, "net_moment_without_4f_moments_μB_per_formula_unit": 0.0, "dimensions_of_bonding": 3, "is_polar": false, "nearest_neighbours_Å": {"Nd–Ni": 2.72, "Nd–Br": 2.96}, "neighbours": {"Nd1": "6 Br at 2.96 Å [NdBr₆ octahedron, angles 86 to 94°]", "Nd2": "1 Ni at 2.72 Å, 5 Br at 2.97 to 3.09 Å and 4 Nd (2 at 3.84 and 2 at 3.85 Å)", "Ni": "6 Nd at 2.72 Å [octahedron]", "Br1": "3 Nd (1 at 2.97, 1 at 2.98 and 1 at 3.09 Å)", "Br2": "3 Nd (1 at 2.96, 1 at 3.04 and 1 at 3.05 Å)"}, "lowest_mixture_of_other_formulas": [{"formula": "Nd2Br5", "space_group": "P2_1/m", "share_of_atoms": 0.35, "formation_energy_eV_per_atom": -2.107, "structure_is_by_analogy": true}, {"formula": "Nd3NiBr3", "space_group": "I4_132", "share_of_atoms": 0.35, "formation_energy_eV_per_atom": -1.415, "structure_is_by_analogy": true}, {"formula": "NdBr2", "space_group": "P6_3/mmc", "share_of_atoms": 0.3, "formation_energy_eV_per_atom": -1.977, "structure_is_by_analogy": true}], "energy_above_that_mixture_meV_per_atom": 8}, "notes_on_the_results": {"notes": ["Its opposed spins lie so far apart that its lead over parallel ones probably comes from another filling of the orbitals, and not from their coupling, so the kind of order isn't decided.", "Its only moments lie outside the 4f shells of Nd. The real crystal's order would be set by the 4f moments, which are left out.", "Through its 6 Br, Nd1 shares edges with 6 Nd. Through its 5 Br, Nd2 shares edges with 2 Nd, and corners with 6 Nd (Nd–Br–Nd 78 to 176°). That count leaves out Ni.", "The formation energy is relative to double hcp Nd, ferromagnetic fcc Ni and solid Br₂.", "Holding 4f in the core leaves false steps in formation energy from one lanthanide to the next. The energy above the hull mostly cancels these steps. A frozen 4f shell overstates the lanthanides' contraction. In our r²SCAN tests against measured cells, insulators' volumes were typically 2% too large with Pr or Nd and 1 to 2% too small with Dy to Tm, against 0.5% too large with Y, La or Lu. Nd is really divalent in salts such as its diiodide, but is held trivalent here. So this crystal may really lie above a mixture that holds Nd²⁺.", "In r²SCAN+rVV10, a gap as narrow as this crystal's is often half the real one, or less."], "on_the_method": {"known_error": "On compounds with a large volume per atom in our tests, it missed measured formation enthalpies by 0.06 eV per atom and volumes by 1.7% on average. Its competing phases and elements may have used any of our builds. Put on one zero, their energies agreed within 0.13 meV per atom in nine of ten, but about one magnetic run in fifty ended in another state."}}, "run_times": {"relaxation_and_ground_state": ["The learned potential PET-OMat, first guess at the structure, which DFT may not use (20 atoms): 12 s on 4 vCPUs (AMD EPYC).", "Our DFT code, r²SCAN+rVV10 single point, 16 runs (spin-polarised): from 6 s (20 atoms, 28 k-points, light settings) to 58 s (40 atoms, 16 k-points, light settings) on 16 vCPUs, summing to 5.0 min.", "Our DFT code, r²SCAN+rVV10 single point (20 atoms, 28 k-points, light settings): 8 s on 4 vCPUs (AMD EPYC).", "Our DFT code, r²SCAN+rVV10 relaxation, 2 runs (20 atoms, spin-polarised): 12 s (4×4×4 k-mesh, 2 steps) and 23 s (3×3×3 k-mesh, 6 steps) on 16 vCPUs.", "Our DFT code, r²SCAN+rVV10 single point with band energies, 3 runs (40 atoms, 81 k-points, spin-polarised): from 73 s (bands at 35 k-points) to 3.0 min (bands at 19 k-points) on 16 vCPUs, summing to 6.0 min.", "Together these used 3.1 vCPU-hours."]}}